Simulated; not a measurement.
{"formula": "Pt2Te", "space_group": "Cmcm", "property": "electric field gradients and quadrupole couplings", "method": {"name": "r²SCAN+rVV10", "program": "dft", "known_error": "These runs use's own PAW data, which differ from the ground state's."}, "notes": ["The gradients are for atoms at rest. Vzz is the tensor's principal value of largest size. A site's number counts its element's sites in the structure's order.", "Spin–orbit coupling is left out, which can move the gradients at and beside Pt and Te. In our tests it moved some heavy elements' by next to nothing, and Bi's in Bi₂Se₃ by over half."], "caution": "Some of these results are doubtful; see the notes after them.", "values": {"sites": {"Pt1": {"Vzz_1e21_V_per_m2": 6.83, "asymmetry": 0.2, "Vzz_axis": "along b"}, "Pt2": {"Vzz_1e21_V_per_m2": -7.27, "asymmetry": 0.55, "Vzz_axis": "along c"}, "Te": {"Vzz_1e21_V_per_m2": -13.7, "asymmetry": 0.31}}}, "structure": {"cell": {"a": 3.945, "b": 16.033, "c": 3.927}, "sites": [["Pt", "4c", 0, 0.0614, 0.25], ["Pt", "4c", 0, 0.431, 0.25], ["Te", "4c", 0, 0.8259, 0.25]], "relaxed_in": "r²SCAN+rVV10", "starting_structure": "a calculated one from the Alexandria database"}, "ground_state": {"method": "r²SCAN+rVV10", "program": "dft", "energy_above_hull_meV_per_atom": 85, "magnetic_order": "none"}, "notes_on_the_results": {"notes": ["By Löwdin's projections in the DFT code, Pt1's d orbitals hold 9.01 electrons, and dxy + dx²−y² − (dxz + dyz)/2 − dz² is +0.02, with z along the axis of Vzz; Pt2's d orbitals hold 9.02 electrons, and dxy + dx²−y² − (dxz + dyz)/2 − dz² is −0.14, with z along the axis of Vzz. These counts move charge from anions to cations, so they compare only between sites with like neighbours, and to about 0.03 electron. A positive imbalance makes Vzz more positive, but uneven p orbitals, which aren't counted, often outweigh it.", "The gradient at Pt1 and Pt2 is what is left of large parts that cancel.", "At Te, a coarser mesh of k-points may change the gradient by up to a quarter, or by 0.04 × 10²¹ V/m² where it is small.", "We haven't compared a gradient at Pt1 and Pt2 with measurement, so the known error doesn't cover it."]}, "run_times": {"this_property": ["r²SCAN+rVV10 single point with electric field gradients (6 atoms, 3,234 k-points): 2.1 min on 4 vCPUs (Intel Xeon).", "r²SCAN+rVV10 single point with electric field gradients on a coarser k-mesh as a check (6 atoms, 1,408 k-points): 48 s on 4 vCPUs (Intel Xeon).", "r²SCAN+rVV10 single point (6 atoms, 800 k-points): 32 s on 4 vCPUs (AMD EPYC).", "Together these used 14 vCPU-minutes."]}}